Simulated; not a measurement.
{"formula": "Sc4Rh3Ga", "space_group": "P4/mmm", "property": "electric field gradients and quadrupole couplings", "method": {"name": "r²SCAN", "program": "dft", "known_error": "In our tests on 74 crystals, 83 quadrupole couplings of various elements lay typically 10% from the measured ones, and within 25% four times in five, though small ones can be far off."}, "notes": ["The gradients are for atoms at rest. Vzz is the tensor's principal value of largest size. A coupling is the size of eQVzz/h, for the isotope's tabulated quadrupole moment Q (Stone, IAEA, INDC(NDS)-0833, 2021). A site's number counts its element's sites in the structure's order."], "caution": "Some of these results are doubtful; see the notes after them.", "structure": {"cell": {"a": 3.231, "c": 13.092}, "sites": [["Sc", "2g", 0, 0, 0.1223], ["Sc", "2g", 0, 0, 0.3657], ["Rh", "1c", 0.5, 0.5, 0], ["Rh", "2h", 0.5, 0.5, 0.2465], ["Ga", "1d", 0.5, 0.5, 0.5]], "relaxed_in": "r²SCAN", "starting_structure": "a calculated one from the Alexandria database"}, "values": {"sites": {"Sc1": {"Vzz_1e21_V_per_m2": -0.09, "asymmetry": 0.0, "isotope": "45Sc", "quadrupole_coupling_size_MHz": 0.472, "highest_NQR_line_MHz": 0.101}, "Sc2": {"Vzz_1e21_V_per_m2": 0.09, "asymmetry": 0.0, "isotope": "45Sc", "quadrupole_coupling_size_MHz": 0.495, "highest_NQR_line_MHz": 0.106}, "Rh1": {"Vzz_1e21_V_per_m2": -1.07, "asymmetry": 0.0}, "Rh2": {"Vzz_1e21_V_per_m2": -1.15, "asymmetry": 0.0}, "Ga": {"Vzz_1e21_V_per_m2": -0.53, "asymmetry": 0.0, "Vzz_axis": "along c", "isotope": "69Ga", "quadrupole_coupling_size_MHz": 2.17, "highest_NQR_line_MHz": 1.09}}}, "ground_state": {"method": "r²SCAN", "program": "dft", "energy_above_hull_meV_per_atom": 11, "magnetic_order": "none"}, "notes_on_the_results": {"notes": ["At Ga, a coarser mesh of k-points changes the gradient by 6%.", "By Löwdin's projections, Ga's p orbital along the axis of Vzz holds 0.96 electrons, and the two across it 0.84 each on average. These counts move charge from anions to cations, so they compare only between sites with like neighbours, and to about 0.03 electron. In our tests an imbalance of under 0.2 electron followed the gradient poorly.", "At Sc1, Sc2, Rh1 and Rh2, a coarser mesh of k-points may change the gradient by up to a quarter, or by 0.04 × 10²¹ V/m² where it is small."]}, "run_times": {"this_property": ["r²SCAN single point with electric field gradients (8 atoms, 2,888 k-points): 17 s on 16 vCPUs (AMD EPYC).", "r²SCAN single point with electric field gradients (8 atoms, 1,350 k-points): 26 s on 4 vCPUs (AMD EPYC).", "r²SCAN single point (8 atoms, 676 k-points): 21 s on 4 vCPUs (AMD EPYC).", "Together these used 7.7 vCPU-minutes."]}}